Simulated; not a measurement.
{"formula": "Ti5TaIn4", "space_group": "P4/mmm", "property": "Bader charges", "method": {"name": "r²SCAN, with Bader's analysis of the density", "program": "our DFT code", "known_error": "In our tests on over 100 crystals, our DFT code's and VASP's mean charges of an element differed by 0.01 e in the median, and by about 0.3 e at most, in perchlorates, where our DFT code's match a calculation with all the electrons."}, "notes": ["A Bader charge is not an oxidation state: in a salt it's usually smaller, and in an alloy it also counts how the atoms share the space.", "Our own script averages the atoms' charges, and gives any maximum of the density on a bond between two like atoms of a non-metal or metalloid to those atoms.", "Electrons between the atoms, as in an electride, count as an atom's unless the density has a maximum there.", "The values leave out spin–orbit coupling.", "The remaining notes are on the crystal's structure and ground state.", "r²SCAN can give a metal moments that are too large, or that the real one lacks, and can choose the wrong order."], "caution": "The crystal's structure or ground state is in some doubt; see the notes after the results.", "values": {"mean_charges_e": {"Ti": 0.88, "Ta": -0.95, "In": -0.87}, "mean_basin_volumes_Å3": {"Ti": 13.6, "Ta": 24.0, "In": 24.5}}, "structure": {"cell": {"a": 2.966, "c": 21.591}, "sites": [["Ti", "1a", 0, 0, 0], ["Ti", "2g", 0, 0, 0.2014], ["Ti", "2g", 0, 0, 0.4059], ["Ta", "1d", 0.5, 0.5, 0.5], ["In", "2h", 0.5, 0.5, 0.1005], ["In", "2h", 0.5, 0.5, 0.3019]], "relaxed_in": "r²SCAN", "starting_structure": "a calculated one from the Alexandria database"}, "ground_state": {"method": "r²SCAN", "program": "our DFT code", "energy_above_hull_meV_per_atom": 43, "magnetic_order": "antiferromagnetic"}, "notes_on_the_results": {"notes": ["The remaining notes are on the crystal's structure and ground state.", "In its magnetic order, a distortion strains the crystal by up to 0.3%, which is averaged out in the structure that is given."]}, "run_times": {"this_property": ["Our DFT code, r²SCAN single point with Bader charges (20 atoms, 288 k-points, spin-polarised): 4.3 min on 16 vCPUs (AMD EPYC)."]}}